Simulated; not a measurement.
{"formula": "BaSrZnIn", "space_group": "F-43m", "property": "optical response and colour of a metal", "method": {"name": "r²SCAN", "program": "dft", "known_error": "In our tests on 21 metals, its reflectance near 633 nm missed the measured one by 4 percentage points in the median, but by 19 to 28 in copper, TiN and AuAl₂, and in an earlier test by 38 in VN."}, "notes": ["The spectrum is that of independent particles, without local fields or spin–orbit coupling. The free electrons' damping isn't calculated, but taken as 0.1 eV. The transitions between bands are smeared by 0.1 eV, and their lifetimes, which would smooth peaks and dips, are left out.", "A reflectance is a flat surface's at normal incidence, and the colour is that of its mirror reflection in daylight. They and ε are means over polarisations. The film is free-standing and has that mean ε, and the sunlight is AM1.5G. The sphere is far smaller than the wavelength, and a value for a range is a mean over photon energy.", "The lowest plasmon is taken as the first energy at which ε₁ rises through zero with an ε₂ under 2, or under 5 if that zero is sharp. The strongest peak of energy loss can lie far higher. Over 8 eV ε₁ often grazes zero, so the plasmon can be many eV wide, and another zero could have counted. Its energy hasn't been tested against measurement."], "values": {"unscreened_plasma_energy_of_free_electrons_eV": 4.11, "lowest_plasmon_eV": 9.11, "interband_onset_eV": null, "reflectance_percent": {"450 nm": 63, "550 nm": 63, "633 nm": 59, "650 nm": 59}, "permittivity_at_633_nm": {"ε1": -6.0, "ε2": 16}, "interband_ε2": {"0.5 eV": 25, "0.75 eV": 46, "1 eV": 24, "1.25 eV": 20, "1.5 eV": 14, "2 eV": 16, "3 eV": 4.5, "5 eV": 4.2}, "plasmonic_quality_−ε1/ε2_at_633_nm": 0.37, "colour_CIELAB": {"L*": 83, "a*": -5, "b*": 0, "C*": 5}, "sunlight_absorbed_by_an_opaque_piece_percent": 38, "daylight_through_a_10_nm_film_percent": 30, "absorption_of_a_small_sphere_in_water_um2_per_um3": {"400 to 700 nm": 31, "700 to 1350 nm": 7.4}, "mean_interband_ε2_from_800_to_2500_nm": 28}, "structure": {"cell": {"a": 8.187}, "sites": [["Ba", "4a", 0, 0, 0], ["Sr", "4b", 0.5, 0.5, 0.5], ["Zn", "4c", 0.25, 0.25, 0.25], ["In", "4d", 0.75, 0.75, 0.75]], "relaxed_in": "r²SCAN", "starting_structure": "a calculated one from the Alexandria database"}, "ground_state": {"method": "r²SCAN", "program": "dft", "energy_above_hull_meV_per_atom": 58, "magnetic_order": "none"}, "notes_on_the_results": {"notes": ["The mean ε₁ first rises through zero at 3.67 eV, but with an ε₂ of 3.1 that is too damped to count as a plasmon. With such a loss a zero counts only if its width is under a fifth of its energy, and this one's width is 0.95 eV. The lowest zero that is sharp, or has little loss, is the plasmon at 9.11 eV.", "Up to 8 eV, the mean ε₂ of the transitions between bands has local peaks of 53 at 0.7 eV and 6.2 at 4.6 eV. It is already over 1 at 0.3 eV, the lowest energy that is looked at, so no onset is given. A clear window, in which it stays under 1 just above the plasmon, is looked for only where the plasmon lies under 5 eV.", "Between 0.5 and 5 eV, a small sphere of it in water absorbs with its most prominent peak at 3.33 eV, where its cross-section for each volume is 116 μm² per μm³ and ε is −2.9 + 2.9i. The sphere's plasmon needs ε₁ near −3.5 and a small ε₂."]}, "run_times": {"this_property": ["r²SCAN single point with independent-particle optics (4 atoms, 432 k-points, 70 bands, k·p interpolation between the k-points): 18 s on 4 vCPUs (AMD EPYC)."]}}